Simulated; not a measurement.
{"formula": "SnGeTe2", "space_group": "R3m", "property": "surface energy and band edges", "of": {"face": "(0 1 -1 8)", "terminations": ["Te, with Ge at 0.30 Å beneath it as cut", "Sn, with Te at 0.52 Å beneath it as cut"]}, "method": {"name": "r²SCAN+rVV10 on a slab", "program": "dft"}, "notes": ["The cut breaks 3.8 Ge–Te (2.81 to 3.26 Å) and 1.9 Sn–Te (2.96 Å) bonds per nm², for the two new faces together.", "The slab's two sides differ, so its energy and stress are their means, and any pair of numbers is in the order of the terminations.", "The slab is bare and stoichiometric. A learned potential (PET-OMat) chose its cut.", "The values leave out spin–orbit coupling.", "The remaining notes are on the crystal's structure and ground state.", "With spin–orbit coupling a gap in r²SCAN+rVV10 is usually too narrow, so it needn't be nearer the real one than the gap without."], "caution": "Some of these results are doubtful; see the notes after them.", "structure": {"cell": {"a": 4.184, "c": 24.708}, "sites": [["Sn", "3a", 0, 0, 0], ["Ge", "3a", 0, 0, 0.1752], ["Te", "3a", 0, 0, 0.5974], ["Te", "3a", 0, 0, 0.7841]], "relaxed_in": "r²SCAN+rVV10", "starting_structure": "a calculated one from the Alexandria database", "slab": {"atoms": 40, "thickness_A": 23.5, "surface_cell": {"a": 4.18, "b": 12.7, "gamma": 90.0}}}, "values": {"mean_surface_energy_J_per_m2": null, "ionisation_energy_eV": null, "electron_affinity_eV": null}, "ground_state": {"method": "r²SCAN+rVV10", "program": "dft", "energy_above_hull_meV_per_atom": 63, "magnetic_order": "none"}, "notes_on_the_results": {"notes": ["As cut, the slab seems to have an electric field inside, from a polar cut or from charge that passes between its sides, and it wasn't relaxed. Another termination of this face needn't have one. Such a field tilts a slab's levels, and makes its energy depend on its thickness. So its figures are unreliable, and none is given as a value.", "The remaining notes are on the crystal's structure and ground state.", "Another structure of this formula, one from Alexandria in space group R-3m, lies 27 meV per atom below the crystal.", "In r²SCAN+rVV10, a gap as narrow as this crystal's is often half the real one, or less."], "on_the_method": {"known_error": "None applies, since it gives no value."}}, "run_times": {"this_property": ["The learned potential PET-OMat, first guess at the structure, which DFT may not use (4 atoms): 12 s on 4 vCPUs (AMD EPYC).", "The learned potential PET-OMat, screening and relaxations of candidate slabs, 6 runs (at most 128 atoms): from 32 s (1 face) to 2.8 min (12 faces) on 16 vCPUs, summing to 7.1 min.", "r²SCAN+rVV10 single point, 16 runs: from 13 s (4 atoms, 245 k-points) to 2.0 min (4 atoms, 1,729 k-points) on 4 vCPUs (AMD EPYC), summing to 11 min.", "r²SCAN+rVV10 single point, 33 runs: from 14 s (12 atoms, 169 k-points, cell with vacuum) to 4.5 min (56 atoms, 42 k-points, cell with vacuum) on 16 vCPUs, summing to 50 min.", "r²SCAN+rVV10 relaxation in a fixed cell, 3 runs (cell with vacuum): from 51 s (28 atoms, 18 k-points, 6 steps) to 78 s (28 atoms, 36 k-points, 6 steps) on 16 vCPUs (AMD EPYC), summing to 3.1 min.", "r²SCAN+rVV10 single point with band energies (28 atoms, 78 k-points, bands at 21 k-points, cell with vacuum): 1.7 min on 16 vCPUs (AMD EPYC).", "r²SCAN+rVV10 single point with band energies (4 atoms, 196 k-points, bands at 1 k-point): 8 s on 4 vCPUs (AMD EPYC).", "HSE06 single point with band energies (4 atoms, 196 k-points, bands at 7 k-points): 33 s on 16 vCPUs (AMD EPYC).", "HSE06 single point (20 atoms, 15 k-points, cell with vacuum): 12 min on 16 vCPUs (AMD EPYC).", "Together these used 21 vCPU-hours.", "These runs were for 13 cuts of its faces together."]}}